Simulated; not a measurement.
{"formula": "C16H14N2O3", "space_group": "P-1", "property": "relaxed structure and formation energy", "method": {"name": "r²SCAN+rVV10", "program": "dft", "known_error": "On molecular and organic crystals with hydrogen in our tests, none with a Hubbard U, it put 14 formation energies 0.1 eV per atom below their measured enthalpies, and made volumes 5% too small, on average. Its competing phases and elements may have used any of our builds. Put on one zero, their energies agreed within 0.13 meV per atom in nine of ten, but about one magnetic run in fifty ended in another state."}, "notes": ["DFT took every step of the relaxation. No distortion of lower symmetry was looked for, except any that an order of spins or orbitals brings, so the crystal may be unstable against one.", "The hull is built from a list of measured and predicted phases of these elements, in the same method. Most of those were relaxed by a learned potential and then loosely by DFT, which in a few left the potential's cell as it was.", "The formation energy leaves out zero-point energy, which matters with so much hydrogen, and in our tests those of compounds rich in N–H bonds lay 0.06 to 0.19 eV per atom below their measured enthalpies.", "The cohesive energy is relative to free atoms, and not to free molecules.", "An organic compound can lie far above the hull and still keep, since its bonds change only over high barriers.", "The groups are judged by their atoms' distances, and leave out bonds to metals.", "A label such as C1 counts that element's sites, in the structure's order.", "The formation energy is relative to graphite, H₂ molecules, O₂ molecules and N₂ molecules.", "Our list of phases has no other structure of this formula, so none was compared.", "In a crystal of molecules, the gap in r²SCAN+rVV10 was typically 35 to 45% narrower than by G₀W₀ in our tests."], "structure": {"cell": {"a": 6.096, "b": 6.588, "c": 16.682, "alpha": 92.79, "beta": 99.57, "gamma": 99.15}, "sites": [["C", "2i", -0.0084, 0.2252, 0.2218], ["C", "2i", 0.0072, 0.2714, 0.9047], ["C", "2i", 0.0559, 0.9273, 0.132], ["C", "2i", 0.0808, 0.9879, 0.8208], ["C", "2i", 0.0908, 0.692, 0.4356], ["C", "2i", 0.1055, 0.7015, 0.3536], ["C", "2i", 0.2104, 0.3903, 0.8942], ["C", "2i", 0.2835, 0.1076, 0.8116], ["C", "2i", 0.2947, 0.7227, 0.4886], ["C", "2i", 0.3141, 0.7417, 0.3274], ["C", "2i", 0.3496, 0.3083, 0.8473], ["C", "2i", 0.3442, 0.2436, 0.3193], ["C", "2i", 0.4713, 0.7037, 0.9267], ["C", "2i", 0.4392, 0.2456, 0.4071], ["C", "2i", 0.505, 0.7598, 0.4642], ["C", "2i", 0.5172, 0.7718, 0.3817], ["H", "2i", 0.0475, 0.3234, 0.6918], ["H", "2i", 0.0677, 0.3356, 0.5425], ["H", "2i", 0.0359, 0.2105, 0.3516], ["H", "2i", 0.0962, 0.6641, 0.0571], ["H", "2i", 0.0988, 0.3231, 0.1878], ["H", "2i", 0.1553, 0.7041, 0.7718], ["H", "2i", 0.2143, 0.0183, 0.124], ["H", "2i", 0.3143, 0.749, 0.2627], ["H", "2i", 0.3924, 0.0413, 0.7761], ["H", "2i", 0.3226, 0.1956, 0.6389], ["H", "2i", 0.3882, 0.3734, 0.0493], ["H", "2i", 0.4782, 0.7354, 0.8635], ["H", "2i", 0.5067, 0.399, 0.8382], ["H", "2i", 0.4817, 0.8467, 0.9636], ["O", "2i", 0.2604, 0.582, 0.9333], ["O", "2i", 0.3313, 0.7207, 0.5717], ["O", "2i", 0.4674, 0.2622, 0.2678], ["N", "2i", 0.1186, 0.2227, 0.3039], ["N", "2i", 0.3287, 0.2217, 0.4669]], "relaxed_in": "r²SCAN+rVV10", "before_relaxation": {"source": "a measured one from the Crystallography Open Database", "space_group": "P-1", "cell": {"a": 6.332, "b": 6.898, "c": 16.78, "alpha": 97.49, "beta": 98.98, "gamma": 100.3}, "sites": [["C", "2i", 0.0027, 0.2236, 0.2315], ["C", "2i", 0.0115, 0.2683, 0.9028], ["C", "2i", 0.0523, 0.9267, 0.1358], ["C", "2i", 0.073, 0.9877, 0.8146], ["C", "2i", 0.083, 0.7128, 0.4404], ["C", "2i", 0.0922, 0.7208, 0.3593], ["C", "2i", 0.2047, 0.3831, 0.893], ["C", "2i", 0.2663, 0.1042, 0.8066], ["C", "2i", 0.2802, 0.7298, 0.4909], ["C", "2i", 0.2876, 0.7454, 0.3311], ["C", "2i", 0.333, 0.301, 0.8447], ["C", "2i", 0.3536, 0.2511, 0.3221], ["C", "2i", 0.4525, 0.7007, 0.9272], ["C", "2i", 0.4572, 0.2525, 0.408], ["C", "2i", 0.4763, 0.7525, 0.4641], ["C", "2i", 0.4824, 0.7607, 0.3823], ["H", "2i", 0.0371, 0.2908, 0.6776], ["H", "2i", 0.0481, 0.3032, 0.5404], ["H", "2i", 0.0757, 0.224, 0.3528], ["H", "2i", 0.0758, 0.6771, 0.0644], ["H", "2i", 0.0852, 0.3043, 0.1991], ["H", "2i", 0.1238, 0.7199, 0.7608], ["H", "2i", 0.1826, 0.0028, 0.1284], ["H", "2i", 0.2865, 0.7518, 0.2761], ["H", "2i", 0.3549, 0.049, 0.7745], ["H", "2i", 0.3865, 0.224, 0.6369], ["H", "2i", 0.4267, 0.3597, 0.0553], ["H", "2i", 0.4487, 0.719, 0.8713], ["H", "2i", 0.4636, 0.3771, 0.8376], ["H", "2i", 0.469, 0.828, 0.961], ["O", "2i", 0.254, 0.5746, 0.9341], ["O", "2i", 0.3226, 0.7272, 0.5744], ["O", "2i", 0.4627, 0.2662, 0.2685], ["N", "2i", 0.1383, 0.2319, 0.311], ["N", "2i", 0.3572, 0.2376, 0.4688]]}}, "values": {"formation_energy_eV_per_atom": -0.16, "energy_above_hull_meV_per_atom": 220, "cohesive_energy_eV_per_atom": 5.14, "band_gap_eV": 2.82, "gap_is_direct": false, "least_direct_gap_eV": 2.83, "density_g_per_cm3": 1.44, "volume_Å3_per_atom": 9.29, "magnetic_order": "none", "covalent_groups_of_non_metals_per_formula_unit": {"C16H14N2O3": 1}, "dimensions_of_bonding": 0, "is_polar": false, "nearest_neighbours_Å": {"H–N": 1.01, "C–H": 1.08, "C–O": 1.23, "C–N": 1.29, "C–C": 1.38}, "neighbours": {"C1": "2 H at 1.09 Å (109° apart), 1 N at 1.46 Å and 1 C at 1.51 Å (N–C–C 112°)", "C2, C3, C5, C6, C8, C10, C11 and C16": "1 H at 1.08 to 1.09 Å and 2 C at 1.38 to 1.40 Å (C–C–C 115 to 122°)", "C4": "3 C (1 at 1.39, 1 at 1.40 and 1 at 1.51 Å)", "C7 and C9": "1 O at 1.36 to 1.37 Å and 2 C at 1.38 to 1.40 Å", "C12 and C14": "1 O at 1.23 to 1.36 Å, 1 N at 1.29 to 1.34 Å and 1 C at 1.48 Å", "C13": "3 H at 1.09 Å and 1 O at 1.43 Å", "C15": "1 N at 1.39 Å and 2 C at 1.40 Å", "H1, H2, H4, H5, H6, H7, H8, H9, H10, H11, H12, H13 and H14": "1 C at 1.08 to 1.09 Å", "H3": "1 N at 1.01 Å, facing 1 O at 2.84 Å (N–H···O 151°, beyond van der Waals contact), with 1 N to the side at 2.39 Å (N–H···N 104°)", "O1 and O2": "2 C at 1.36 to 1.43 Å (104 to 117° apart)", "O3": "1 C at 1.23 Å", "N1": "1 H at 1.01 Å and 2 C at 1.34 and 1.46 Å (C–N–C 122°)", "N2": "2 C at 1.29 and 1.39 Å (104° apart)"}, "lowest_mixture_of_other_formulas": [{"formula": "C", "share_of_atoms": 0.443}, {"formula": "NH3·H2O", "space_group": "Pbca", "share_of_atoms": 0.4, "formation_energy_eV_per_atom": -0.675}, {"formula": "H2O", "space_group": "R-3", "share_of_atoms": 0.086, "formation_energy_eV_per_atom": -1.067, "structure_is_from": "the Materials Project"}, {"formula": "CH4", "space_group": "I-43m", "share_of_atoms": 0.071, "formation_energy_eV_per_atom": -0.258, "structure_is_from": "the Materials Project"}], "energy_above_that_mixture_meV_per_atom": 220}, "measured": ["Measured at 298 K: a = 6.332 Å, b = 6.898 Å, c = 16.780 Å, α = 97.49°, β = 98.98° and γ = 100.30° (Deng et al., Chemical Science, 2019; COD 1551250). The relaxed volume is 7.5% smaller. In the measured cell, the relaxed fractional coordinates put every atom but H within 0.23 Å of its measured place, and every H within 0.43 Å. A measured place of H is often rough, above all where it was found with X-rays, which hardly see H and put it too near the atom that it is bonded to."], "notes_on_the_results": {"notes": ["Its volume ends 7% smaller than in the measured structure from which it began. The calculation leaves out thermal and zero-point expansion.", "The strongest bonds, judged by their lengths, form separate C₁₆H₁₄O₃N₂ groups, and the shortest contact between those is H–H at 2.25 Å. Between atoms other than H it is C–O at 3.21 Å.", "No moments survive from a start with parallel spins.", "The band gap is indirect, from the zone-boundary point k = (0, 0, 0.5) to a point near k = (0.07, 0.33, −0.17). The least direct gap lies at a point near k = (0.07, 0.13, −0.17). Here k is in the reciprocal axes of the conventional cell."]}, "run_times": {"relaxation_and_ground_state": ["The learned potential PET-MAD, first guess at the structure, which DFT may not use (70 atoms): 90 s on 4 vCPUs (AMD EPYC).", "r²SCAN+rVV10 single point, 2 runs (70 atoms, 16 k-points, spin-polarised): 12 to 35 s each on 16 vCPUs.", "r²SCAN+rVV10 relaxation, 6 runs (70 atoms): from 7 s (12 k-points, 2 steps) to 67 s (60 k-points, 2 steps) on 16 vCPUs, summing to 3.2 min.", "r²SCAN+rVV10 single point with band energies, 2 runs (70 atoms, 16 k-points): 12 s (bands at 38 k-points) and 60 s (bands at 82 k-points) on 16 vCPUs.", "Together these used 88 vCPU-minutes."]}}